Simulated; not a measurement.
{"formula": "Zr4CoN2", "space_group": "Cmcm", "property": "magnetic ground state among collinear orders", "method": {"name": "r²SCAN", "program": "dft", "known_error": "On metals of V to Ni other than oxides and halides in our tests, it told rightly whether a magnet has a net moment or is an antiferromagnet in 82 of 96, made strong magnets' net moments 14% too large on average, and gave moments to 13 of 22 that have no magnetic order. Its competing phases and elements may have used any of our builds. Put on one zero, their energies agreed within 0.13 meV per atom in nine of ten, but about one magnetic run in fifty ended in another state."}, "notes": ["The moments are spins alone, and a site's is that within a sphere whose radius is about 0.4 of its atom's shortest bond.", "A label such as Zr2 counts that element's sites, in the structure's order.", "Plain r²SCAN's moments in the antiferromagnetic metals that we tested were about right where the measured ones are large, but 1 to 2 μB too high where those are about 2 μB or less. Plain r²SCAN also gives moments, small or large, to many metals that have no magnetic order."], "caution": "Some of these results are doubtful; see the notes after them.", "structure": {"cell": {"a": 3.273, "b": 11.01, "c": 11.67}, "sites": [["Zr", "4a", 0, 0, 0], ["Zr", "4c", 0, 0.4336, 0.25], ["Zr", "8f", 0, 0.2684, 0.6113], ["Co", "4c", 0, 0.1117, 0.25], ["N", "8f", 0, 0.3662, 0.0595]], "relaxed_in": "r²SCAN", "starting_structure": "a calculated one from the Alexandria database"}, "values": {"magnetic_order": "antiferromagnetic", "kind_of_order_is_decided_in_this_method": true, "net_moment_μB_per_formula_unit": 0.0, "site_moments_μB": {"Zr2": [0.04, -0.04], "Zr3": [0.04, -0.04], "Co": [0.94, -0.94]}, "list_of_orders": [{"order": "the ground state's order (spins opposed in none of the Co–Co pairs at 3.28 Å, all at 5.74 Å and all at 6.33 Å)", "energy_meV_per_magnetic_atom": -3.9}, {"order": "spins opposed in none of the Co–Co pairs at 3.28 Å, all at 5.74 Å and none at 6.33 Å", "energy_meV_per_magnetic_atom": -3.2}, {"order": "spins opposed in none of the Co–Co pairs at 3.28 Å, all at 5.74 Å and half at 6.33 Å", "energy_meV_per_magnetic_atom": -1.7}, {"order": "parallel spins", "energy_meV_per_magnetic_atom": 0}, {"order": "spins opposed in all of the Co–Co pairs at 3.28 Å, half at 5.74 Å and all at 6.33 Å (0.6 μB on Co)", "energy_meV_per_magnetic_atom": 29}]}, "ground_state": {"method": "r²SCAN", "program": "dft", "energy_above_hull_meV_per_atom": 1}, "notes_on_the_results": {"notes": ["By their coarse meshes of k-points, the list's energies can be several meV off.", "Spins are parallel out to 3.27 Å, and opposed in all of the Co–Co pairs at 5.74 Å and in all at 6.33 Å. The spins form (010) layers 2.5 to 3.0 Å apart, two up and two down.", "This is the lowest state found from 12 collinear starts. The list's distances and energies, per Co, are from rougher runs with fewer k-points, on the structure relaxed from parallel spins. With the two compared states relaxed and with the full k-points, this state lies 5.1 meV per Co below parallel spins. The list leaves out further states, from +0.1 up."]}}